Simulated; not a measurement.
{"formula": "C12H14CdI2N2", "space_group": "C2/c", "property": "point defect", "of": {"defect": "H vacancy", "site_is_one_of": [["H", "8f", 0.0518, 0.2555, 0.1254], ["H", "8f", 0.0789, 0.4127, 0.2454], ["H", "8f", 0.0892, 0.1829, 0.5981], ["H", "8f", 0.1662, 0.2742, 0.3987], ["H", "8f", 0.1783, 0.4755, 0.6631], ["H", "8f", 0.2375, 0.1077, 0.1548], ["H", "8f", 0.2438, 0.4846, 0.0369]]}, "method": {"name": "r²SCAN+rVV10 supercell at one k-point, searched from several starting structures in PBEsol, corrected for its size, and set against HSE06's band edges", "program": "VASP 6.6.1, with our DFT code for the band edges and the permittivity, and pydefect 0.10.1 for the correction"}, "notes": ["Only the nearest neighbours are listed, so longer bonds may be left out.", "The remaining notes are on the crystal's structure and ground state.", "In a crystal of molecules, the gap in r²SCAN+rVV10 was typically 35 to 45% narrower than by G₀W₀ in our tests."], "caution": "Some of these results are doubtful; see the notes after them.", "structure": {"cell": {"a": 25.111, "b": 4.888, "c": 13.505, "beta": 115.91}, "sites": [["N", "8f", 0.0704, 0.2254, 0.2086], ["H", "8f", 0.0518, 0.2555, 0.1254], ["H", "8f", 0.0789, 0.4127, 0.2454], ["H", "8f", 0.0892, 0.1829, 0.5981], ["H", "8f", 0.1662, 0.2742, 0.3987], ["H", "8f", 0.1783, 0.4755, 0.6631], ["H", "8f", 0.2375, 0.1077, 0.1548], ["H", "8f", 0.2438, 0.4846, 0.0369], ["Cd", "4e", 0, 1.03, 0.25], ["C", "8f", 0.1229, 0.0635, 0.2447], ["C", "8f", 0.1258, 0.1479, 0.6783], ["C", "8f", 0.1695, 0.1103, 0.3476], ["C", "8f", 0.1762, 0.3109, 0.7149], ["C", "8f", 0.2197, 0.0529, 0.8831], ["C", "8f", 0.2233, 0.2642, 0.8173], ["I", "8f", 0.0604, 0.3338, 0.9249]], "relaxed_in": "r²SCAN+rVV10", "starting_structure": "a measured one from the Crystallography Open Database"}, "values": {"stable_charges": null, "transition_levels": null, "formation_energy_with_fermi_level_at_valence_band_top_eV": null, "formation_energy_with_fermi_level_in_mid_gap_eV": null}, "ground_state": {"method": "r²SCAN+rVV10", "program": "our DFT code", "energy_above_hull_meV_per_atom": 132, "magnetic_order": "none"}, "notes_on_the_results": {"notes": ["Charges from +3 to −1 were calculated, in a supercell of 124 atoms whose images lie 9.8 Å apart. There, at one mean-value k-point, away from Γ, VASP relaxed eleven defect structures with PBEsol, and then, with r²SCAN+rVV10, the best at each charge that the defect held. A relaxation stops, often at its first step in the second functional, once it is predicted to gain under 4 meV more in the first or 8 meV in the second, and that gain is counted. One that runs out of steps may have up to 50 meV left. The size correction (after Kumagai and Oba) uses a static permittivity of 4.0 to 5.2 by axis. Of the seven sites that H has, only three were calculated.", "The band edges are HSE06's, by our DFT code, 4.3 eV apart. Aligned by the mean electrostatic potential, HSE06's valence-band top lies 0.38 eV below r²SCAN+rVV10's, and its conduction-band bottom 0.32 eV above r²SCAN+rVV10's, whose gap is 3.63 eV with the supercell's settings. These values leave out spin–orbit coupling, which hardly changes the ground state's gap. Unless it is said below, a deep level stays put while those edges move, so its depth changes by that edge's shift.", "The defect's levels aren't settled, since at a charge of +3 the whole cell rearranged. Started from the same rearrangement, the perfect supercell gains nothing that matters in PBEsol, so the rearrangement is the defect's own, and reaches too far for this cell.", "The study goes on without counting those runs of the defect, so none of the numbers below is settled. That leaves no calculated state at a charge of +3, though one there may be stable. It may lie far lower, so any formation energy below may be far too high, and any charge beyond those that were calculated is a guess. As the Fermi level rises through the gap, the defect's charge goes from +1 to 0, then −1. (+1/0) lies 0.05 eV above the valence-band top and 4.27 eV below the conduction-band bottom. (0/−1) lies 2.11 eV above the valence-band top and 2.22 eV below the conduction-band bottom.", "At a charge of +1, one I atom nearby moves 1.2 Å towards the site, and then has 1 N at 2.17 Å and 1 H at 2.53 Å. At a charge of 0, with one unpaired electron and 62% of the atoms' spin on one N and two C, one H atom nearby moves 1.1 Å, and then has 1 C at 1.08 Å, while 5 other H atoms move 0.7 to 0.9 Å. At a charge of −1, its nearest N (at first 1.02 Å away) moves about 0.3 Å outwards.", "Formation energy, not settled: 1.52 eV with the Fermi level in mid-gap (1.52 eV at the valence-band top and −0.65 eV at the conduction-band bottom), with a chemical potential, counted from the element at 0 K, of −0.32 eV for H, in equilibrium with elemental C, solid CH₄ from the Materials Project, solid Cd(NH₃)₂I₂ (structure by analogy) and solid CdI₂ from the Materials Project. By these energies the crystal can't form from H₂, I₂ and N₂ at 1000 K and 1 bar (−0.71 eV for H, −1.06 eV for I and −1.03 eV for N), so, of the growths that its competing phases allow, the one that needs the least of those gases is taken, whether or not it is the best. Where the energy is below zero, the defect would form until it had moved the Fermi level. These energies put the crystal 132 meV per atom above its competing phases of other formulas, so it is taken as level with them, which narrows the chemical potentials' range or fixes them.", "At a charge of 0 the defect can capture an electron from the conduction-band bottom, which frees 2.22 eV. Its luminescence isn't settled, since its levels aren't, so these numbers are only for information. The atoms then move, by 5.0 amu^½ Å in mass-weighted distance, and give 0.44 eV to phonons, so the emission peaks at 1.77 eV. Of that relaxation, 0.16 eV is the correction for the cell's size, mostly for the ions' polarisation beyond it. The motion and its forces are only those within the cell. By the forces that set off that motion, the phonons' mean energy is 66 meV, and so the Huang–Rhys factor is 6.7. That makes the band 0.40 eV wide at half its height in the cold, and 0.44 eV at 300 K. The two states' parabolas cross 1.8 eV up, which is the classical barrier to capture without light. Any error in HSE06's gap passes into these energies.", "At a charge of +3 at least one starting structure didn't settle, or rearranged the whole cell, and is left out. It didn't settle on every site, so a lower one may have been missed. (+1/0) lies inside r²SCAN+rVV10's own valence band, and is in the gap only if it really stays put while that edge moves to HSE06's."], "on_the_method": {"known_error": "This sort of defect wasn't checked systematically, but donors' levels deeper than 0.1 eV were 0.4 eV from measured ones on average, and anion vacancies' 0.6 eV; formation energies were 0.5 eV off for Schottky and Frenkel pairs, nearly all in halides, and a like calculation of neutral oxygen vacancies was 0.8 eV off."}}, "run_times": {"this_property": ["Our DFT code, r²SCAN single point, 2 runs (62 atoms): 8 s (15 k-points) and 39 s (60 k-points) on 16 vCPUs (Intel Xeon).", "Our DFT code, r²SCAN single point with band energies, 3 runs (62 atoms): from 19 s (36 k-points, bands at 4 k-points) to 30 s (15 k-points, bands at 33 k-points) on 16 vCPUs (Intel Xeon), summing to 76 s.", "Our DFT code, HSE06 single point with band energies (62 atoms, 10 k-points, bands at 3 k-points): 3.3 min on 32 vCPUs (Intel Xeon).", "Our DFT code, r²SCAN DFPT Γ-point phonons, permittivity and Born charges with their ground state (62 atoms, 15 k-points, further k-points of its own for the field's response): 7.2 min on 16 vCPUs (Intel Xeon).", "pydefect, finite-size charge corrections, 11 runs: 2 to 4 s each on 4 vCPUs, summing to 27 s.", "Its runs, timed or not, include those on the perfect crystal, and any on an element, but not those behind its hull of competing phases."]}}